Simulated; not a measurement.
{"formula": "YSc2Ni4Si4", "space_group": "Immm", "property": "optical response and colour of a metal", "method": {"name": "r²SCAN", "program": "dft", "known_error": "In our tests on 21 metals, its reflectance near 633 nm missed the measured one by 4 percentage points in the median, but by 19 to 28 in copper, TiN and AuAl₂, and in an earlier test by 38 in VN."}, "notes": ["The spectrum is that of independent particles, without local fields or spin–orbit coupling. The free electrons' damping isn't calculated, but taken as 0.1 eV. The transitions between bands are smeared by 0.1 eV, and their lifetimes, which would smooth peaks and dips, are left out.", "A reflectance is a flat surface's at normal incidence, and the colour is that of its mirror reflection in daylight. They and ε are means over polarisations. The film is free-standing and has that mean ε, and the sunlight is AM1.5G. The sphere is far smaller than the wavelength, and a value for a range is a mean over photon energy.", "The lowest plasmon is taken as the first energy at which ε₁ rises through zero with an ε₂ under 2, or under 5 if that zero is sharp. The strongest peak of energy loss can lie far higher. Over 8 eV ε₁ often grazes zero, so the plasmon can be many eV wide, and another zero could have counted. Its energy hasn't been tested against measurement."], "structure": {"cell": {"a": 3.864, "b": 6.546, "c": 12.711}, "sites": [["Y", "2a", 0, 0, 0], ["Sc", "4j", 0.5, 0, 0.3736], ["Ni", "8l", 0, 0.3031, 0.3219], ["Si", "4h", 0, 0.1821, 0.5], ["Si", "4i", 0, 0, 0.2236]], "relaxed_in": "r²SCAN", "starting_structure": "a calculated one from the Open Quantum Materials Database"}, "values": {"unscreened_plasma_energy_of_free_electrons_eV": 2.76, "least_unscreened_plasma_energy_over_polarisations_eV": 2.06, "polarisation_of_plasmon_and_onset": "along a", "lowest_plasmon_eV": 17.25, "interband_onset_eV": null, "reflectance_percent": {"450 nm": 47, "550 nm": 49, "633 nm": 50, "650 nm": 50}, "permittivity_at_633_nm": {"ε1": 6.2, "ε2": 20}, "interband_ε2": {"0.5 eV": 24, "0.75 eV": 17, "1 eV": 16, "1.25 eV": 24, "1.5 eV": 20, "2 eV": 19, "3 eV": 15, "5 eV": 8.7}, "colour_CIELAB": {"L*": 75, "a*": -2, "b*": 1, "C*": 2}, "sunlight_absorbed_by_an_opaque_piece_percent": 50, "daylight_through_a_10_nm_film_percent": 23, "width_of_hyperbolic_range_eV": 0.0, "absorption_of_a_small_sphere_in_water_um2_per_um3": {"400 to 700 nm": 13, "700 to 1350 nm": 4.3}, "mean_interband_ε2_from_800_to_2500_nm": 20}, "ground_state": {"method": "r²SCAN", "program": "dft", "energy_above_hull_meV_per_atom": 23, "magnetic_order": "none"}, "notes_on_the_results": {"notes": ["The free electrons' plasma energy is 2.76 eV (3.4 along a, 2.1 along b and 2.6 along c). The plasmon is given for light polarised along a, where the crystal conducts best. That polarisation's ε₁ first rises through zero at 0.83 eV, but with an ε₂ of 12 that is too damped to count as a plasmon. The lowest zero that is sharp, or has little loss, is the plasmon at 17.25 eV.", "Up to 8 eV, the mean ε₂ of the transitions between bands has a local peak of 24 at 1.3 eV. For light polarised along a, the ε₂ of the transitions between bands is already over 1 at 0.3 eV, the lowest energy that is looked at, so no onset is given. A clear window, in which it stays under 1 just above the plasmon, is looked for only where the plasmon lies under 5 eV.", "At 633 nm, depending on the polarisation, it reflects 48% along a, 50% along b and 50% along c, a contrast of 2 points.", "The absorption of a small sphere of it in water has no strong, clear peak between 0.5 and 5 eV, but rises to 46 μm² per μm³ by 5 eV. The sphere's plasmon needs ε₁ near −3.5 and a small ε₂.", "From 5.23 eV to 6.46 eV, ε₁ is negative for one polarisation and positive for another, and that is the widest of several such stretches. But to count as hyperbolic it has to be larger in size than ε₂ in both, and no such range is 0.05 eV wide. Within that stretch it comes nearest at 5.36 eV, where ε is −0.78 + 9.7i along a, 0.88 + 10i along b and −0.14 + 7.9i along c."]}, "run_times": {"this_property": ["r²SCAN single point with independent-particle optics (11 atoms, 432 k-points, 146 bands, k·p interpolation between the k-points): 98 s on 4 vCPUs (AMD EPYC)."]}}